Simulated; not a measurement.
{"formula": "Cm3Re2O10", "space_group": "C2/m", "property": "relaxed structure and formation energy", "method": {"name": "r²SCAN", "program": "dft", "known_error": "On compounds of Pa to Cm in our tests, with or without rVV10, it missed over 50 measured formation enthalpies by 0.07 to 0.08 eV per atom and 147 volumes by 2.2% on average."}, "notes": ["DFT took every step of the relaxation. No distortion of lower symmetry was looked for, except any that an order of spins or orbitals brings, so the crystal may be unstable against one.", "The values with spin–orbit coupling rest on a further run, with no atom moved and the spins started along c. All the others leave it out. With Pa to Cm we haven't tested the coupling's effect on the formation energy against measurement, and it can differ much between functionals and between programs.", "The hull is built from a list of measured and predicted phases of these elements, in the same method. Most of those were relaxed by a learned potential and then loosely by DFT, which in a few left the potential's cell as it was.", "In our tests the cohesive energies of 22 transition metals missed by 0.4 eV per atom on average, and a compound carries its elements' errors in proportion.", "In our tests the cohesive energies of Th to Cm missed by up to 1 eV per atom.", "The density takes Cm's mass number as 247.", "A label such as Cm1 counts that element's sites, in the structure's order.", "Our list of phases has no other structure of this formula, so none was compared.", "Nearly all the compounds of Cm from which the hull is built are copies of like elements' compounds, so a missing competing phase is likelier than usual.", "Curium has no stable isotope, so this crystal is radioactive.", "Its gap is called direct or indirect in the zone of the magnetic cell, which is twice as large as the crystal's primitive cell and folds its bands.", "r²SCAN can choose the wrong magnetic order, or give one to a crystal that really has none."], "caution": "Some of these results are doubtful; see the notes after them.", "values": {"formation_energy_eV_per_atom": -2.687, "energy_above_hull_meV_per_atom": 10, "cohesive_energy_eV_per_atom": 6.34, "band_gap_eV": 0.41, "gap_is_direct": false, "least_direct_gap_eV": 0.61, "density_g_per_cm3": 11.1, "volume_Å3_per_atom": 12.71, "magnetic_order": "antiferromagnetic", "kind_of_order_is_decided_in_this_method": true, "net_moment_μB_per_formula_unit": 0.0, "formation_energy_with_spin_orbit_eV_per_atom": -2.662, "band_gap_with_spin_orbit_eV": 0.36, "dimensions_of_bonding": 3, "is_polar": false, "nearest_neighbours_Å": {"Re–O": 1.87, "Cm–O": 2.33}, "neighbours": {"Cm1": "8 O (2 at 2.39, 4 at 2.45 and 2 at 2.49 Å) [CmO₈ cube]", "Cm2": "8 O at 2.33 to 2.70 Å [4 more O at 3.17 to 3.22 Å]", "Re": "6 O at 1.87 to 2.04 Å and 1 Re at 2.48 Å [ReO₆ octahedron, angles 81 to 103°]", "O1 and O4": "1 Re at 1.87 to 1.93 Å and 3 Cm at 2.39 to 2.70 Å", "O2": "1 Re at 1.99 Å and 2 Cm at 2.33 Å", "O3": "2 Re at 1.96 and 2.04 Å (77° apart) and 1 Cm at 2.49 Å"}, "shortest_distances_of_other_pairs_Å": {"Cm–Re": 3.42, "Cm–Cm": 3.73}}, "structure": {"cell": {"a": 7.744, "b": 7.657, "c": 7.084, "beta": 114.83}, "sites": [["Cm", "2a", 0, 0, 0], ["Cm", "4h", 0, 0.2563, 0.5], ["Re", "4i", 0.3664, 0, 0.8245], ["O", "4i", 0.0923, 0, 0.7176], ["O", "4i", 0.3327, 0, 0.5295], ["O", "4i", 0.348, 0, 0.0925], ["O", "8j", 0.1348, 0.2587, 0.2157]], "relaxed_in": "r²SCAN", "before_relaxation": {"source": "a guess, made by putting other elements into another crystal's structure, with its cell estimated from like compounds, by learned potentials and a fit to DFT's volumes", "space_group": "C2/m", "cell": {"a": 7.717, "b": 7.676, "c": 7.022, "beta": 115.18}, "sites": [["Cm", "2a", 0, 0, 0], ["Cm", "4h", 0, 0.2561, 0.5], ["Re", "4i", 0.3662, 0, 0.8232], ["O", "4i", 0.0894, 0, 0.7142], ["O", "4i", 0.3363, 0, 0.5274], ["O", "4i", 0.3443, 0, 0.0904], ["O", "8j", 0.1357, 0.256, 0.2186]]}}, "notes_on_the_results": {"notes": ["Through its 8 O, Cm1 shares edges with 4 Cm and 2 Re, and corners with 4 Cm and 6 Re. Through its 8 O, Cm2 shares edges with 6 Cm and 4 Re, and corners with 2 Cm. Through its 6 O, Re shares edges with 5 Cm and 1 Re, and corners with 3 Cm.", "The formation energy is relative to antiferromagnetic distorted double hcp Cm, hcp Re and O₂ molecules.", "The relaxed crystal is itself among the listed phases, one built by analogy with a form of Pr₃Re₂O₁₀.", "Spin–orbit coupling changes the gap by at most a third, and on average narrows the direct gaps by under a third of the least one, so the bands are taken not to be inverted by it. Its band edges weren't searched for again with spin–orbit coupling, so its gap with that may be too wide.", "In r²SCAN, a gap as narrow as this crystal's is often half the real one, or less.", "The lowest mixture of other formulas isn't listed, since one of its compounds is held out so that predictions can be checked on it. It counts in the hull as any other does."]}, "run_times": {"relaxation_and_ground_state": ["r²SCAN single point, 6 runs (15 atoms, spin-polarised): from 23 s (45 k-points) to 76 s (96 k-points, light settings) on 4 vCPUs, summing to 6.0 min.", "r²SCAN single point, 15 runs (spin-polarised): from 21 s (30 atoms, 48 k-points, light settings) to 8.8 min (30 atoms, 5×5×5 k-mesh) on 16 vCPUs, summing to 22 min.", "r²SCAN relaxation, 4 runs (spin-polarised): from 90 s (15 atoms, 96 k-points, 7 steps) to 5.0 min (30 atoms, 5×5×5 k-mesh, 5 steps) on 16 vCPUs (Intel Xeon), summing to 12 min.", "r²SCAN relaxation (30 atoms, 5×5×5 k-mesh, spin-polarised, 5 steps): 15 min on 32 vCPUs (Intel Xeon).", "r²SCAN single point with band energies, 4 runs (30 atoms, spin-polarised): from 96 s (48 k-points, bands at 13 k-points) to 6.8 min (5×5×5 k-mesh, bands at 230 k-points) on 16 vCPUs (Intel Xeon), summing to 14 min.", "r²SCAN+SOC single point with band energies (30 atoms, 48 k-points, bands at 13 k-points): 19 min on 16 vCPUs (Intel Xeon).", "Together these used 26 vCPU-hours."]}}